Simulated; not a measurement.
{"formula": "FeSe2", "space_group": "Pnnm", "property": "phonon spectrum", "method": {"name": "harmonic phonons by finite displacements in r²SCAN", "program": "The DFT code for the forces and phonopy 4.13 for the interpolation, with our own scripts for the force constants and sums", "known_error": "In our tests of r²SCAN on insulators without moments, the highest optical frequency at Γ, without any longitudinal shift, was typically 1.3% from the measured one (91 crystals) and the entropy at 298 K 1.2% (62), with nine in ten within about 6 and 4%, but one soft polar mode was 30% too low."}, "notes": ["The force constants are from frozen waves at 9 distinct wavevectors, on a superlattice that is at least 11 Å across.", "The LO–TO splitting is from Born charges and ε∞ found by perturbation theory with r²SCAN.", "The optical frequencies at Γ are without the shift of the longitudinal modes.", "The sums over the modes are given whether or not the crystal survives to each temperature, and leave out anharmonicity and thermal expansion.", "An instability between the calculated wavevectors could be missed, as could a weak one to a uniform strain.", "The Debye temperature is that of a Debye spectrum with the same mean frequency, and can lie far from the usual one, which rests on the sound waves.", "The dispersion's lines are in the reciprocal axes of the conventional cell, and run from Γ up to the wave that doubles the primitive cell. A point with * is interpolated, which is least sure for the lowest branches, and can make a real mode imaginary. At ζ = 0 the longitudinal modes have their shift for that direction.", "Wavevectors q are in the reciprocal axes of the conventional cell."], "values": {"has_imaginary_modes": false, "highest_frequency_cm-1": 353, "optical_frequencies_at_gamma_cm-1": [153, 172, 187, 190, 194, 216, 227, 243, 259, 264, 268, 270, 299, 314, 317], "highest_longitudinal_frequency_at_gamma_cm-1": 353, "frequencies_at_zone_boundary_cm-1": {"q = (0, 1/2, 0)": [93, 93, 105, 105, 171, 171, 197, 197, 213, 213, 239, 239, 286, 286, 293, 293, 329, 329], "q = (1/2, 0, 0)": [113, 113, 124, 124, 177, 177, 182, 182, 186, 186, 253, 253, 296, 296, 297, 297, 317, 317], "q = (1/2, 1/2, 0)": [120, 120, 150, 150, 151, 151, 177, 177, 202, 202, 241, 241, 294, 294, 299, 299, 327, 327], "q = (1/2, 0, 1/2)": [132, 132, 166, 166, 203, 203, 210, 210, 221, 221, 239, 239, 261, 261, 279, 279, 300, 300], "q = (0, 1/2, 1/2)": [140, 140, 186, 186, 187, 187, 208, 208, 227, 227, 229, 229, 274, 274, 292, 292, 304, 304], "q = (0, 0, 1/2)": [142, 142, 164, 164, 202, 202, 204, 204, 224, 224, 236, 236, 259, 259, 293, 293, 303, 303], "q = (1/2, 1/2, 1/2)": [155, 155, 159, 159, 182, 182, 194, 194, 237, 237, 244, 244, 272, 272, 286, 286, 299, 299]}, "dispersion_cm-1": {"(ζ, 0, 0)": {"ζ = 0": [0, 0, 0, 153, 172, 187, 190, 194, 219, 227, 243, 259, 268, 270, 273, 314, 317, 328], "ζ = 1/8*": [32, 36, 51, 150, 172, 184, 188, 189, 217, 230, 238, 261, 270, 272, 278, 315, 316, 327], "ζ = 1/4*": [62, 70, 99, 143, 166, 170, 187, 190, 204, 228, 240, 259, 277, 280, 289, 313, 315, 324], "ζ = 3/8*": [90, 99, 131, 138, 152, 171, 186, 189, 190, 209, 248, 256, 285, 290, 296, 306, 316, 320], "ζ = 1/2": [113, 113, 124, 124, 177, 177, 182, 182, 186, 186, 253, 253, 296, 296, 297, 297, 317, 317]}, "(0, ζ, 0)": {"ζ = 0": [0, 0, 0, 153, 174, 187, 190, 194, 216, 227, 243, 264, 265, 268, 270, 299, 317, 353], "ζ = 1/8*": [24, 29, 47, 146, 165, 188, 193, 201, 214, 226, 240, 261, 268, 270, 272, 304, 316, 351], "ζ = 1/4*": [48, 57, 91, 131, 149, 191, 197, 209, 210, 225, 229, 253, 276, 276, 277, 310, 312, 346], "ζ = 3/8*": [71, 83, 113, 120, 142, 194, 196, 198, 212, 218, 231, 246, 283, 283, 284, 302, 320, 338], "ζ = 1/2": [93, 93, 105, 105, 171, 171, 197, 197, 213, 213, 239, 239, 286, 286, 293, 293, 329, 329]}, "(0, 0, ζ)": {"ζ = 0": [0, 0, 0, 153, 172, 187, 190, 194, 216, 227, 243, 259, 264, 268, 270, 299, 314, 340], "ζ = 1/8*": [40, 46, 67, 167, 171, 192, 193, 197, 215, 227, 242, 259, 260, 265, 270, 297, 312, 339], "ζ = 1/4*": [79, 91, 127, 168, 193, 194, 202, 204, 211, 227, 240, 250, 257, 262, 271, 294, 306, 333], "ζ = 3/8*": [116, 127, 165, 173, 183, 204, 206, 209, 214, 229, 233, 247, 251, 263, 282, 292, 298, 321], "ζ = 1/2": [142, 142, 164, 164, 202, 202, 204, 204, 224, 224, 236, 236, 259, 259, 293, 293, 303, 303]}}, "density_of_states": {"bin_width_cm-1": 20, "percent_of_modes": [0, 0, 0, 1, 2, 3, 6, 6, 10, 13, 10, 11, 6, 8, 13, 9, 3, 0]}, "mean_frequency_cm-1": 220, "mean_frequency_by_element_cm-1": {"Fe": 264, "Se": 198}, "debye_temperature_of_the_mean_frequency_K": 422, "widest_gap_cm-1": 0, "zero_point_energy_meV_per_atom": 40.9, "vibrational_free_energy_meV_per_atom": {"50 K": 41, "100 K": 39, "200 K": 27, "298 K": 5, "600 K": -105, "1000 K": -310}, "vibrational_entropy_J_per_K_mol_atoms": {"50 K": 1.1, "100 K": 6.0, "200 K": 17.4, "298 K": 26.0, "600 K": 42.5, "1000 K": 55.0}, "isochoric_heat_capacity_J_per_K_mol_atoms": {"50 K": 3.2, "100 K": 11.9, "200 K": 20.1, "298 K": 22.6, "600 K": 24.3, "1000 K": 24.7}, "isochoric_specific_heat_at_298_K_J_per_g_K": 0.317, "mean_on_site_force_constant_N_per_m": {"Fe": 241, "Se": 196}, "rms_displacement_along_one_axis_at_298_K_Å": {"Fe": 0.056, "Se": 0.059}, "rms_displacement_along_one_axis_at_0_K_Å": {"Fe": 0.036, "Se": 0.035}, "rms_displacement_by_axis_at_298_K_Å": {"Fe": {"a": 0.056, "b": 0.054, "c": 0.058}, "Se": {"a": 0.06, "b": 0.057, "c": 0.06}}}, "measured": ["The measured heat capacity is 24.3 J/(K·mol of atoms), at 298 K (quoted by Matulová et al., International Journal of Molecular Sciences, 2022).", "The measured standard entropy is 28.97 J/(K·mol of atoms), at 298 K, from published data (assessed by Robie and Hemingway, U.S. Geological Survey Bulletin 2131, 1995).", "A measured heat capacity is at constant pressure, and so tends to lie above one at constant volume. It also includes any share of the spins and of the conduction electrons.", "A measured entropy includes any share of the spins and of the conduction electrons, and what expansion adds, which a value at a fixed volume leaves out.", "Measured: Debye temperature 366 K (calorimetric).", "Measured: Debye temperature 366 K (calorimetric, low-temperature limit).", "Measured: heat capacity 72.9 J/(mol K) (298.15 K, quoted from a thermodynamic data assessment).", "Measured: heat capacity 72.96 J/(mol K) (marcasite, 298.68 K).", "Measured: heat capacity 72.9 J/(mol K), or 24.3 J/(K·mol of atoms) (298 K).", "Measured: standard entropy 20.76 cal/(mol K) (ferroselite, 298 K).", "Measured: standard entropy 86.82 J/(mol K) (298 K)."], "structure": {"cell": {"a": 4.783, "b": 5.759, "c": 3.583}, "sites": [["Fe", "2a", 0, 0, 0], ["Se", "4g", 0.2133, 0.3697, 0]], "relaxed_in": "r²SCAN", "starting_structure": "a measured one from the Crystallography Open Database"}, "ground_state": {"method": "r²SCAN", "program": "dft", "energy_above_hull_meV_per_atom": 21, "magnetic_order": "none"}, "notes_on_the_results": {"notes": ["The zone's boundary is listed only where a wave doubles the cell. The softest mode there has 72% of its kinetic energy on Se and 28% on Fe, and moves the atoms mostly along c.", "The spectrum has no gap wider than 6 cm⁻¹.", "The remaining notes are on the crystal's structure and ground state.", "At its size, the gap in r²SCAN is typically 20 to 40% too narrow, by our tests, and can be under half the real one."]}, "run_times": {"this_property": ["r²SCAN single point (6 atoms, 576 k-points): 20 s on 4 vCPUs (AMD EPYC).", "r²SCAN single point, 39 runs: from 21 s (6 atoms, 576 k-points) to 82 s (24 atoms, 144 k-points) on 16 vCPUs (AMD EPYC), summing to 28 min.", "r²SCAN DFPT permittivity and Born charges with their ground state (6 atoms, 240 k-points, further k-points of its own for the field's response): 11 s on 16 vCPUs (AMD EPYC).", "phonopy, phonon spectrum and thermal properties from given force constants (6 atoms): 2 s on 4 vCPUs (Intel Xeon).", "phonopy, phonon density of states from given force constants (6 atoms): 1 s on 4 vCPUs (Intel Xeon).", "phonopy, phonon dispersion from given force constants (6 atoms): 2 s on 4 vCPUs (Intel Xeon).", "Together these used 7.6 vCPU-hours."]}}